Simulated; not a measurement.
{"formula": "LaVN3", "space_group": "P1", "property": "piezoelectric response", "method": {"name": "r²SCAN, from the Berry phases and stresses of strained cells, the Born charges and the vibrations at Γ, at 0 K", "program": "dft", "known_error": "In our tests of r²SCAN on three crystals like wurtzite, d₃₃ was 2 to 20% from the measured one, and a soft crystal's coefficients, or those whose electrons' and atoms' parts largely cancel, can be much further off."}, "notes": ["The coefficients are the independent ones of one domain, in Voigt's notation, with x along a and y in the plane of a and b. e is for a held strain, and d for a free crystal. Both change sign in the inverted crystal."], "values": {"largest_longitudinal_e_C_per_m2": 3.04, "largest_longitudinal_d_pC_per_N": 26.5, "largest_shear_d_pC_per_N": 35.6, "size_of_hydrostatic_d_pC_per_N": 20.5, "largest_longitudinal_g_mV_m_per_N": 96.5, "largest_thickness_coupling_k2_percent": 21.1, "largest_shear_thickness_coupling_k2_percent": 20.9, "largest_clamped_film_e31f_C_per_m2": 2.09, "largest_harvesting_figure_GPa": 13.9, "e_C_per_m2": {"e11": 0.96, "e12": -0.34, "e13": 0.33, "e14": -0.15, "e15": -0.9, "e16": 1.27, "e21": 0.79, "e22": 2.34, "e23": 0.47, "e24": -0.42, "e25": -0.33, "e26": -0.57, "e31": -1.33, "e32": -0.15, "e33": -2.04, "e34": 0.52, "e35": 0.3, "e36": -0.1}, "d_pC_per_N": {"d11": 4.9, "d12": -6.1, "d13": 4.9, "d14": -5.2, "d15": -16.4, "d16": 20.4, "d21": -2.9, "d22": 17.6, "d23": 0.9, "d24": -24.2, "d25": -4.8, "d26": -9.1, "d31": -2.8, "d32": 1.0, "d33": -10.9, "d34": 19.1, "d35": 10.5, "d36": -4.9}}, "structure": {"cell": {"a": 3.616, "b": 5.977, "c": 6.25, "alpha": 106.29, "beta": 96, "gamma": 91}, "sites": [["La", "1a", 0, 0, 0], ["La", "1a", 0.0647, 0.5448, 0.4575], ["V", "1a", 0.5254, 0.5002, 0.9764], ["V", "1a", 0.5897, 0.0312, 0.479], ["N", "1a", -0.0029, 0.4365, 0.036], ["N", "1a", 0.1209, 0.048, 0.6126], ["N", "1a", 0.4158, 0.1611, 0.7761], ["N", "1a", 0.5198, 0.6774, 0.8028], ["N", "1a", 0.5505, 0.7415, 0.2881], ["N", "1a", 0.5533, 0.2165, 0.3125]], "relaxed_in": "r²SCAN", "starting_structure": "a calculated one from the Materials Project"}, "ground_state": {"method": "r²SCAN", "program": "dft", "energy_above_hull_meV_per_atom": 52, "magnetic_order": "none"}, "notes_on_the_results": {"notes": ["Elastic constants, with the atoms free and no field: C₁₁ = 279, C₁₂ = 106, C₁₃ = 88.0, C₂₂ = 216, C₂₃ = 76.9, C₃₃ = 266, C₄₄ = 49.6, C₅₅ = 91.3 and C₆₆ = 80.9 GPa, among others.", "The longitudinal e is largest in size along (x, y, z) = (−0.67, −0.36, 0.65), at −3.04 C/m². Of that, −0.20 comes from the electrons with the atoms held, and −2.84 from the atoms' shifts.", "A plate's most nearly longitudinal thickness vibration has a coupling k² of up to 21.1%, with the plate's normal along (x, y, z) = (−0.43, −0.51, 0.75). Along it, the static permittivity with the cell held is 23.1, and the stiffness against stretching is 144 GPa. A shear thickness vibration's k² is up to 20.9%, with the normal along (x, y, z) = (−0.71, 0.40, 0.58). Its motion is along (x, y, z) = (0.06, 0.82, −0.56), with an e of 1.83 C/m² in size and a stiffness at zero field of 53.8 GPa. The static permittivity along that normal is 26.6.", "In a film that its substrate holds in the plane, the transverse coefficient e₃₁,f, which is the charge on its faces for a stretch in the plane, is up to 2.09 C/m² in size, with the film's normal along (x, y, z) = (−0.51, 0.86, 0.06). With that normal, e₃₁,f is −2.09 C/m² for a stretch along (x, y, z) = (0.80, 0.45, 0.39), against −0.59 for one across that. Of the −2.09, +0.95 comes from the electrons with the atoms held, and −3.04 from the atoms' shifts. The harvesting figure e₃₁,f²/ε is up to 13.9 GPa, with the normal along (x, y, z) = (−0.50, 0.86, 0.05), where the film's relative permittivity is 35.4.", "In size, the largest longitudinal d is 26.5 pC/N, along (x, y, z) = (−0.30, −0.66, 0.69). The largest voltage coefficient g of a plate with electrodes on its faces, which is d over the free crystal's permittivity, both along its normal, is 96.5 mV m/N, along (x, y, z) = (−0.35, −0.56, 0.75). The largest shear coefficient of any cut is 35.6 pC/N in size, with the field along (x, y, z) = (−0.81, 0.42, 0.40), and the shear in a plane that contains the field. The hydrostatic coefficient, which is the polarisation that an equal pressure on all sides gives, is 20.5 pC/N in size.", "The remaining notes are on the crystal's structure and ground state.", "At its size, the gap in r²SCAN is typically 20 to 40% too narrow, by our tests, and can be under half the real one."]}, "run_times": {"this_property": ["r²SCAN DFPT Γ-point phonons, permittivity and Born charges with their ground state (10 atoms, 200 k-points, further k-points of its own for the field's response): 7 s on one H100 GPU.", "r²SCAN single point with Berry-phase polarisation, 12 runs (10 atoms, 324 k-points): 21 to 84 s each on 4 vCPUs, summing to 10 min.", "r²SCAN single point with Berry-phase polarisation (10 atoms, 324 k-points): 21 s on 16 vCPUs (Intel Xeon Platinum 8259CL).", "Together these used 47 vCPU-minutes and 7 s of an H100."]}}